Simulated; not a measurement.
{"formula": "Cs2SnBr6", "space_group": "Fm-3m", "property": "relaxed structure and ground state", "method": {"name": "r²SCAN+D4", "program": "dft", "in_general": "The crystal is relaxed with density functional theory in a plane-wave PAW code, using r²SCAN+D4, with spin. That is r²SCAN, a meta-GGA functional, with the D4 correction for dispersion forces. DFT starts from a learned potential's guess (PET-MAD or PET-OMat) where that lies near the starting structure, and from the starting structure too where the guess goes far. A few collinear magnetic orders are tried wherever a moment survives, and the relaxation keeps the starting symmetry unless such an order lowers it. All this is at 0 K, for perfectly ordered crystals, without zero-point energy, spin–orbit coupling or a Hubbard U. D4 adds an attraction between pairs of atoms, whose strength goes by their elements, their numbers of neighbours and their estimated charges, and a term for triples. For many elements the pairs' strength can change abruptly with the number of neighbours, which put steps of up to 40 meV per atom in the energies of their measured crystals as we scaled the cells. Such steps turned up with Be, Na, Mg, K, Ca, Cr, Mn, Fe, Co, Ni, Rb, Sr, Tc, Ru, Pd, In, Sn, Cs, Ba, Eu, Re, Os, Tl and Pb, though seldom with some of them. Smaller ones, of up to about 7 meV per atom, also turned up with some of the other elements, most often Mo and W."}, "notes": ["The dispersion term of r²SCAN+D4 can change abruptly with an atom's number of neighbours. As we scaled measured crystals' cells, this put steps of up to 7 meV per atom in the energies of some with Sn, and of up to 5 meV per atom in the energies of some with Cs. We didn't check this crystal or its elements' references for such a step. One could make its cell and energy wrong."], "values": {"volume_Å3_per_atom": 35.84, "density_g_per_cm3": 4.45, "formation_energy_eV_per_atom": -1.445, "band_gap_eV": 1.76, "least_direct_gap_eV": 1.76, "magnetic_order": "none"}, "structure": {"cell": {"a": 10.887}, "sites": [["Cs", "8c", 0.25, 0.25, 0.25], ["Sn", "4a", 0, 0, 0], ["Br", "24e", 0.2413, 0, 0]], "relaxed_in": "r²SCAN+D4", "starting_structure": "a calculated one from the Materials Project", "before_relaxation": {"space_group": "Fm-3m", "cell": {"a": 10.986}, "sites": [["Cs", "8c", 0.25, 0.25, 0.25], ["Sn", "4a", 0, 0, 0], ["Br", "24e", 0.2394, 0, 0]]}}, "notes_on_the_results": {"notes": ["Relaxed Cs₂SnBr₆: space group Fm-3m, 9 atoms in the primitive cell, 35.84 Å³ per atom, 4.45 g/cm³", "Neighbours: Cs has 12 Br at 3.85 Å [CsBr₁₂ cuboctahedron]. Sn has 6 Br at 2.63 Å [SnBr₆ octahedron]. Br has 1 Sn at 2.63 Å and 4 Cs at 3.85 Å.", "Formation energy: −1.445 eV per atom, from bcc Cs (space group Im-3m), grey Sn (space group Fd-3m) and solid Br₂ (space group Cmce).", "Magnetism: no moments survive from a start with parallel spins.", "Band gap (r²SCAN+D4): 1.76 eV, direct, at Γ."]}, "run_times": {"this_calculation": ["r²SCAN+D4 single point (9 atoms, 3×3×3 k-mesh, spin-polarised): 7 s on 4 vCPUs (AMD EPYC).", "r²SCAN+D4 relaxation, 2 runs (9 atoms): 7 s (5×5×5 k-mesh, 2 steps) and 8 s (3×3×3 k-mesh, 5 steps) on 4 vCPUs (AMD EPYC).", "r²SCAN+D4 single point with band energies, 2 runs (9 atoms, 3×3×3 k-mesh): 4 s (bands at 2 k-points) and 9 s (bands at 20 k-points) on 4 vCPUs.", "Together these used 2.3 vCPU-minutes."]}}